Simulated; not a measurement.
{"formula": "Mg2ZnMnO4", "space_group": "I-42m", "property": "band gap and magnetic moments under pressure", "method": {"name": "r²SCAN+U (U = 1.7 eV on Mn), from cells of slightly less and more volume with the shape and atoms relaxed, at 0 K", "program": "dft", "known_error": "In our tests of r²SCAN on nine mostly stiff crystals without moments, the gap's dE/d ln V was on average 1.0 eV from the measured one and its dE/dP 7 meV per GPa, though a soft crystal's error per GPa can be many times that, and those tests say nothing of a magnet's slopes."}, "notes": ["The remaining notes are on the crystal's structure and ground state.", "In our tests on oxides of divalent Mn or Ni, the gap in r²SCAN with a U was mostly too narrow, by up to 1.8 eV.", "r²SCAN+U can choose the wrong magnetic order, or give one to a crystal that really has none."], "values": {"gap_slope_with_pressure_meV_per_GPa": 8.9, "gap_slope_with_log_volume_eV": -1.16, "least_direct_gap_slope_with_log_volume_eV": -1.16, "log_moment_slope_with_log_volume": 0.03, "hydrostatic_bulk_modulus_GPa": 130}, "structure": {"cell": {"a": 4.617, "c": 9.164}, "sites": [["Mg", "4d", 0, 0.5, 0.25], ["Zn", "2a", 0, 0, 0], ["Mn", "2b", 0, 0, 0.5], ["O", "8i", 0.2429, 0.2429, 0.1294]], "relaxed_in": "r²SCAN+U (U = 1.7 eV on Mn)", "starting_structure": "a calculated one from the Alexandria database"}, "ground_state": {"method": "r²SCAN+U", "program": "dft", "energy_above_hull_meV_per_atom": 82, "band_gap_eV": 1.76, "magnetic_order": "antiferromagnetic"}, "notes_on_the_results": {"notes": ["With 2% less and more volume (steps of 0.02 in ln V), and the shape and atoms relaxed, in the same magnetic order, the pressure changes by +2.70 and −2.49 GPa, which is a bulk modulus of 130 GPa. Each 1% of volume changes a by 0.32% and c by 0.36%.", "The r²SCAN+U gap changes by +23 meV when squeezed and by −23 meV when stretched, so dE/d ln V is −1.16 eV and dE/dP is 8.9 meV per GPa.", "The gap stays direct, so the least direct gap has nearly the same slope.", "The integral of the spin density's size, which is 0.63 μB per atom, changes by −0.05% when squeezed and by +0.05% when stretched, so d ln m/d ln V is 0.03."]}, "run_times": {"this_property": ["r²SCAN+U relaxation in a fixed cell, 8 runs (16 atoms, 192 k-points, spin-polarised): from 10 s (2 steps) to 42 s (4 steps) on 16 vCPUs, summing to 2.8 min.", "r²SCAN+U single point with band energies, 3 runs (16 atoms, 192 k-points, spin-polarised): from 21 s (bands at 32 k-points) to 44 s (bands at 61 k-points) on 16 vCPUs (Intel Xeon), summing to 98 s.", "Together these used 71 vCPU-minutes."]}}